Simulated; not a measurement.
{"formula": "BaSrSb2", "space_group": "Cm", "property": "plasma frequency and Fermi velocity", "method": {"name": "r²SCAN+rVV10", "program": "The DFT code and BoltzTraP2 26.3.1", "known_error": "In our tests on 28 metals, its plasma frequencies missed the measured ones by 13% in the median and were mostly too high, most of all in the magnets Fe and FeSn, at 1.7 and 2.6 times the measured."}, "notes": ["BoltzTraP2 interpolated the bands from 1148 irreducible k-points. The sums over the Fermi surface are at 300 K, without spin–orbit coupling. The plasma frequency is Drude's, unscreened. All electrons are taken to have one mean free path λ, which isn't calculated. Correlations that make electrons heavier are left out."], "caution": "Some of these results are doubtful; see the notes after them.", "structure": {"cell": {"a": 12.438, "b": 4.753, "c": 5.118, "beta": 100.56}, "sites": [["Ba", "2a", 0, 0, 0], ["Sr", "2a", 0.253, 0, 0.4894], ["Sb", "2a", 0.5336, 0, 0.5316], ["Sb", "2a", 0.7242, 0, 0.9464]], "relaxed_in": "r²SCAN+rVV10", "starting_structure": "a calculated one from the Alexandria database"}, "values": {"plasma_frequency_eV": 1.02, "rms_fermi_velocity_1e5_m_per_s": 3.47, "resistivity_times_mean_free_path_1e-16_ohm_m2": 184, "lowest_plasma_frequency_eV": 0.65, "highest_plasma_frequency_eV": 1.25, "resistivity_times_mean_free_path_along_best_axis_1e-16_ohm_m2": 140, "resistivity_times_mean_free_path_along_worst_axis_1e-16_ohm_m2": 407}, "ground_state": {"method": "r²SCAN+rVV10", "program": "dft", "energy_above_hull_meV_per_atom": 86, "magnetic_order": "none"}, "notes_on_the_results": {"notes": ["The plasma frequency is 1.25 eV along b, 1.08 at 24° from the normal to the ab plane and 0.65 at 4° from [10−1], with a root mean square of 1.02. On their own k-mesh, these sums have 0.12 states per eV and atom at the Fermi level.", "The resistivity times λ is 140 × 10⁻¹⁶ Ω m² at 30° from the normal to the ab plane, 150 along b and 407 at 9° from [10−1], with a harmonic mean of 184.", "In this method it has few carriers, whose number rests on a slight overlap of the bands, so these figures are only rough.", "The remaining notes are on the crystal's structure and ground state.", "Another structure of this formula, one from OQMD in space group P-62m, lies 72 meV per atom below the crystal."]}, "run_times": {"this_property": ["r²SCAN+rVV10 single point with band energies, 5 runs (4 atoms, 360 k-points): from 5 s (bands at 152 k-points) to 26 s (bands at 1,148 k-points) on 16 vCPUs, summing to 76 s.", "BoltzTraP2, band interpolation and Boltzmann transport, 3 runs (4 atoms, 2 bands): from 2 s (152 irreducible k-points) to 4 s (1,148 irreducible k-points) on 4 vCPUs (AMD EPYC), summing to 8 s.", "Together these used 21 vCPU-minutes."]}}